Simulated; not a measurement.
{"formula": "Sc2HfZr", "space_group": "R3m", "property": "plasma frequency and Fermi velocity", "method": {"name": "r²SCAN", "program": "The DFT code and BoltzTraP2 26.3.1", "known_error": "In our tests on 28 metals, its plasma frequencies missed the measured ones by 13% in the median and were mostly too high, most of all in the magnets Fe and FeSn, at 1.7 and 2.6 times the measured."}, "notes": ["BoltzTraP2 interpolated the bands from 728 irreducible k-points. The sums over the Fermi surface are at 300 K, without spin–orbit coupling. The plasma frequency is Drude's, unscreened. All electrons are taken to have one mean free path λ, which isn't calculated. Correlations that make electrons heavier are left out.", "These are the figures of the magnetic order that is given, and can change much with that order."], "caution": "The crystal's structure or ground state is in some doubt; see the notes after the results.", "values": {"plasma_frequency_eV": 2.89, "rms_fermi_velocity_1e5_m_per_s": 2.56, "resistivity_times_mean_free_path_1e-16_ohm_m2": 16.2, "lowest_plasma_frequency_eV": 1.45, "highest_plasma_frequency_eV": 3.39, "resistivity_times_mean_free_path_along_best_axis_1e-16_ohm_m2": 11.7, "resistivity_times_mean_free_path_along_worst_axis_1e-16_ohm_m2": 68.2}, "structure": {"cell": {"a": 3.226, "c": 31.294}, "sites": [["Sc", "3a", 0, 0, 0], ["Sc", "3a", 0, 0, 0.1642], ["Hf", "3a", 0, 0, 0.416], ["Zr", "3a", 0, 0, 0.5814]], "relaxed_in": "r²SCAN", "starting_structure": "a calculated one from the Alexandria database"}, "ground_state": {"method": "r²SCAN", "program": "dft", "energy_above_hull_meV_per_atom": 69, "magnetic_order": "antiferromagnetic", "kind_of_order_is_decided_in_this_method": false}, "notes_on_the_results": {"notes": ["The plasma frequency is 3.39 eV in the ab plane and 1.45 along c, with a root mean square of 2.89. On their own k-mesh, these sums have 1.15 states per eV and atom at the Fermi level.", "The resistivity times λ is 11.7 × 10⁻¹⁶ Ω m² in the ab plane and 68.2 along c, with a harmonic mean of 16.2.", "The remaining notes are on the crystal's structure and ground state.", "The magnetic order is undecided, since the lowest states are too close to rank with confidence. DFT often gives a metal weak moments that the real one lacks, so this one's may not be real."]}, "run_times": {"this_property": ["r²SCAN single point with band energies, 7 runs (8 atoms, 1,323 k-points, spin-polarised): from 50 s (bands at 48 k-points) to 92 s (bands at 728 k-points) on 16 vCPUs (AMD EPYC), summing to 8.2 min.", "BoltzTraP2, band interpolation and Boltzmann transport, 4 runs (8 atoms, 26 bands): from 10 s (48 irreducible k-points) to 17 s (728 irreducible k-points) on 4 vCPUs (Intel Xeon), summing to 49 s.", "Together these used 2.3 vCPU-hours."]}}